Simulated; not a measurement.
{"formula": "FeNiPtCu", "space_group": "I-4m2", "property": "orbital make-up of the electronic states", "method": {"name": "r²SCAN, with Löwdin's projections of the states", "program": "our DFT code", "known_error": "In our tests on 61 crystals, our DFT code and VASP agreed within 0.05 eV on a centre and 1 point on a share nine times in ten, but another choice of orbitals often changes a share by 10 to 60% of itself, and typically moves a centre by 0.1 eV, or by 0.3 for an early metal's d and 0.7 for a metal's p."}, "notes": ["Our DFT code projects the states on free atoms' orbitals, made orthogonal by Löwdin's method, and our own script averages over energy, so counts and shares are approximate.", "A shell's centre is the mean energy of the middle 80% of its filled states, over all its element's atoms, and its marks are the means around their 10% and 90% points. Its count includes its share of the bonds, so a formally empty shell has one too.", "Energies are from the Fermi level, and states are counted down to −12 eV. A shell may have gaps between its marks, so its centre is a mean and needn't be a level. Weight in a distant band can pull a mark far out, and the centre too.", "Densities of states are of both spins, and are converged to about 5%, except beside narrow peaks and in dips. Those at the Fermi level are averaged over about 0.1 eV, so beside a steep edge they take in its tail.", "The rest of the states lies in shells that aren't named, such as most elements' outer s, or in no orbital, as between the atoms. Most metals' empty p shells aren't projected on, so their neighbours' counts and shares take in part of that weight.", "These states are calculated without spin–orbit coupling, which would split Pt 5d.", "The remaining notes are on the crystal's structure and ground state.", "r²SCAN puts the magnetic metals Cr, Fe and Co too low in energy beside many of their compounds, so one that has been made can seem unstable, most of all where that element is among its competing phases.", "r²SCAN can give a metal moments that are too large, or that the real one lacks, and can choose the wrong order."], "structure": {"cell": {"a": 3.755, "c": 7.062}, "sites": [["Fe", "2a", 0, 0, 0], ["Ni", "2c", 0, 0.5, 0.25], ["Pt", "2d", 0, 0.5, 0.75], ["Cu", "2b", 0, 0, 0.5]], "relaxed_in": "r²SCAN", "starting_structure": "a calculated one from the Alexandria database"}, "values": {"filled_shells": {"Fe 3d": {"electrons_per_atom": 6.5, "centre_eV": -3.6, "lower_mark_eV": -5.6, "upper_mark_eV": -1.1}, "Ni 3d": {"electrons_per_atom": 8.9, "centre_eV": -1.87, "lower_mark_eV": -4.0, "upper_mark_eV": -0.8}, "Pt 5d": {"electrons_per_atom": 9.1, "centre_eV": -3.89, "lower_mark_eV": -5.8, "upper_mark_eV": -1.3}, "Cu 3d": {"electrons_per_atom": 9.7, "centre_eV": -2.89, "lower_mark_eV": -4.8, "upper_mark_eV": -1.4}}, "states_at_the_fermi_level_per_eV_per_atom": 0.43, "mean_states_per_eV_per_atom_in_ranges_from_the_fermi_level": {"−1.5 to 0 eV": 1.24, "−0.3 to 0 eV": 0.46, "0 to 0.3 eV": 0.42, "0 to 1.5 eV": 0.74}, "shares_at_the_fermi_level_percent": {"Fe 3d": 29, "Ni 3d": 25, "Pt 5d": 12, "Cu 3d": 9, "the rest": 25}, "states_at_the_fermi_level_per_eV_per_atom_of_its_element": {"Fe 3d": 0.51, "Ni 3d": 0.44, "Pt 5d": 0.21, "Cu 3d": 0.15}}, "ground_state": {"method": "r²SCAN", "program": "our DFT code", "energy_above_hull_meV_per_atom": 9, "magnetic_order": "ferromagnetic"}, "notes_on_the_results": {"notes": ["Within 1.5 eV of the Fermi level the density of states, per eV and atom and averaged over about 0.1 eV, is highest (2.52) at −1.10 eV. Within 1.5 eV of the Fermi level it is lowest (0.31) at +0.50 eV.", "The remaining notes are on the crystal's structure and ground state.", "The crystal's relaxation began in space group F-43m with 4 atoms in the primitive cell, and didn't keep that symmetry."]}, "run_times": {"this_property": ["Our DFT code, r²SCAN single point with density of states (8 atoms, 500 k-points, 3,240-point k-mesh for the density of states, spin-polarised): 65 s on 16 vCPUs (AMD EPYC)."]}}